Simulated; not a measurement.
{"formula": "Ti5TaRu6", "space_group": "Immm", "property": "optical response and colour of a metal", "method": {"name": "r²SCAN", "program": "dft", "known_error": "In our tests on 21 metals, its reflectance near 633 nm missed the measured one by 4 percentage points in the median, but by 19 to 28 in copper, TiN and AuAl₂, and in an earlier test by 38 in VN."}, "notes": ["The spectrum is that of independent particles, without local fields or spin–orbit coupling. The free electrons' damping isn't calculated, but taken as 0.1 eV. The transitions between bands are smeared by 0.1 eV, and their lifetimes, which would smooth peaks and dips, are left out.", "A reflectance is a flat surface's at normal incidence, and the colour is that of its mirror reflection in daylight. They and ε are means over polarisations. The film is free-standing and has that mean ε, and the sunlight is AM1.5G. The sphere is far smaller than the wavelength, and a value for a range is a mean over photon energy.", "The lowest plasmon is taken as the first energy at which ε₁ rises through zero with an ε₂ under 2, or under 5 if that zero is sharp. The strongest peak of energy loss can lie far higher. Over 8 eV ε₁ often grazes zero, so the plasmon can be many eV wide, and another zero could have counted. Its energy hasn't been tested against measurement."], "structure": {"cell": {"a": 4.359, "b": 6.163, "c": 13.073}, "sites": [["Ti", "2a", 0, 0, 0], ["Ti", "4i", 0, 0, 0.3319], ["Ti", "4j", 0.5, 0, 0.1672], ["Ta", "2d", 0.5, 0, 0.5], ["Ru", "4h", 0, 0.2519, 0.5], ["Ru", "8l", 0, 0.2491, 0.1671]], "relaxed_in": "r²SCAN", "starting_structure": "a calculated one from the Alexandria database"}, "values": {"unscreened_plasma_energy_of_free_electrons_eV": 4.36, "least_unscreened_plasma_energy_over_polarisations_eV": 4.23, "polarisation_of_plasmon_and_onset": "none, as they are those of the mean ε", "lowest_plasmon_eV": 10.68, "interband_onset_eV": null, "reflectance_percent": {"450 nm": 64, "550 nm": 58, "633 nm": 57, "650 nm": 56}, "permittivity_at_633_nm": {"ε1": 26, "ε2": 32}, "interband_ε2": {"0.5 eV": 23, "0.75 eV": 29, "1 eV": 21, "1.25 eV": 17, "1.5 eV": 19, "2 eV": 34, "3 eV": 29, "5 eV": 16}, "colour_CIELAB": {"L*": 81, "a*": 1, "b*": -4, "C*": 4}, "sunlight_absorbed_by_an_opaque_piece_percent": 44, "daylight_through_a_10_nm_film_percent": 11, "width_of_hyperbolic_range_eV": 0.0, "absorption_of_a_small_sphere_in_water_um2_per_um3": {"400 to 700 nm": 6.3, "700 to 1350 nm": 3.4}, "mean_interband_ε2_from_800_to_2500_nm": 22}, "ground_state": {"method": "r²SCAN", "program": "dft", "energy_above_hull_meV_per_atom": 0, "magnetic_order": "none"}, "notes_on_the_results": {"notes": ["The free electrons' plasma energy is 4.36 eV (4.2 along a, 4.5 along b and 4.3 along c). The mean ε₁ first rises through zero at 0.84 eV, but with an ε₂ of 29 that is too damped to count as a plasmon. The lowest zero that is sharp, or has little loss, is the plasmon at 10.68 eV.", "Up to 8 eV, the mean ε₂ of the transitions between bands has local peaks of 31 at 0.7 eV and 41 at 2.6 eV. It is already over 1 at 0.3 eV, the lowest energy that is looked at, so no onset is given. A clear window, in which it stays under 1 just above the plasmon, is looked for only where the plasmon lies under 5 eV.", "Between 0.5 and 5 eV, a small sphere of it in water absorbs with its most prominent peak at 1.04 eV, where its cross-section for each volume is 4.0 μm² per μm³ and ε is 8.2 + 21i for the polarisation that absorbs most. By 5 eV that cross-section has risen further, to 29. The sphere's plasmon needs ε₁ near −3.5 and a small ε₂.", "From 3.87 eV to 3.92 eV, ε₁ is negative for one polarisation and positive for another. But to count as hyperbolic it has to be larger in size than ε₂ in both, and no such range is 0.05 eV wide. Within that stretch it comes nearest at 3.90 eV, where ε is 0.20 + 25i along a, −0.28 + 25i along b and −0.10 + 25i along c."]}, "run_times": {"this_property": ["r²SCAN single point with independent-particle optics (12 atoms, 320 k-points, 160-point k-mesh for the optics, 200 bands, k·p interpolation between the k-points): 4.0 min on 4 vCPUs (AMD EPYC)."]}}